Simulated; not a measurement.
{"formula": "Cu2Ge", "space_group": "P-62m", "property": "vacancy", "of": {"defect": "Cu vacancy", "site": ["Cu", "3g", 0.6978, 0, 0.5], "charge": 0}, "method": {"name": "r²SCAN supercell, relaxed in a fixed cell", "program": "dft", "known_error": "In 25 pure metals the vacancy's energy was 0.3 eV from the measured one on average and up to 1.1 eV off; no alloy or metallic compound was checked, and of magnetic compounds only two oxides, whose O vacancies were 0.3 and 0.9 eV too high."}, "notes": ["It is in a supercell of 81 atoms that repeats every 10.9 Å.", "An element's sites are numbered in the order in which the structure lists them."], "caution": "The crystal's structure or ground state is in some doubt; see the notes after the results.", "values": {"formation_energy_with_its_atom_put_in_its_element_eV": -0.08, "the_same_with_no_atom_moved_eV": 0.12, "element_as": "fcc Cu (space group Fm-3m)", "change_of_net_moment_muB": 0.0}, "structure": {"cell": {"a": 7.015, "c": 2.775}, "sites": [["Cu", "3f", 0.3649, 0, 0], ["Cu", "3g", 0.6978, 0, 0.5], ["Ge", "1a", 0, 0, 0], ["Ge", "2d", "1/3", "2/3", 0.5]], "relaxed_in": "r²SCAN", "starting_structure": "a calculated one from the Alexandria database"}, "ground_state": {"method": "r²SCAN", "program": "dft", "energy_above_hull_meV_per_atom": 120, "magnetic_order": "none"}, "notes_on_the_results": {"notes": ["Of the sites that DFT relaxed, the cheapest is Cu2. Since its energy is below zero, the perfect crystal would give up some Cu to the element.", "Relaxing moves the nearest atoms: 4 Ge by 0.14 Å inwards on average; 8 Cu by 0.04 Å outwards on average.", "A learned potential (PET-OMat) gave DFT its first guesses, and found no other low minimum by pushing the atoms around this vacancy. Also relaxed: Cu1, 0.06 eV higher (its largest move is Cu's 0.11 Å).", "The remaining notes are on the crystal's structure and ground state.", "Another structure of this formula, one from Alexandria in space group P4/nmm, lies 39 meV per atom below the crystal."]}, "run_times": {"this_property": ["The learned potential PET-OMat, relaxations of a supercell with a vacancy (80 atoms, 2 defect positions): 54 s on 16 vCPUs (AMD EPYC).", "r²SCAN relaxation in a fixed cell, 3 runs (3×3×3 k-mesh, 4 steps): from 90 s (80 atoms) to 2.2 min (81 atoms) on 16 vCPUs (AMD EPYC), summing to 5.8 min.", "r²SCAN single point, 9 runs: from 42 s (9 atoms, 1,575 k-points) to 8.1 min (80 atoms, 175 k-points) on 16 vCPUs (AMD EPYC), summing to 29 min.", "r²SCAN single point (9 atoms, 243 k-points): 89 s on 4 vCPUs (Intel Xeon).", "Together these used 9.7 vCPU-hours.", "Its runs, timed or not, include those on the perfect crystal, but not any shared ones behind its element's energy."]}}